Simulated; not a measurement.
{"formula": "Sr2Ge2Si", "space_group": "C2/m", "property": "plasma frequency and Fermi velocity", "method": {"name": "r²SCAN", "program": "The DFT code and BoltzTraP2 26.3.1", "known_error": "In our tests on 28 metals, its plasma frequencies missed the measured ones by 13% in the median and were mostly too high, most of all in the magnets Fe and FeSn, at 1.7 and 2.6 times the measured."}, "notes": ["BoltzTraP2 interpolated the bands from 1713 irreducible k-points. The sums over the Fermi surface are at 300 K, without spin–orbit coupling. The plasma frequency is Drude's, unscreened. All electrons are taken to have one mean free path λ, which isn't calculated. Correlations that make electrons heavier are left out."], "values": {"plasma_frequency_eV": 2.23, "rms_fermi_velocity_1e5_m_per_s": 4.11, "resistivity_times_mean_free_path_1e-16_ohm_m2": 45.5, "lowest_plasma_frequency_eV": 1.54, "highest_plasma_frequency_eV": 3.02, "resistivity_times_mean_free_path_along_best_axis_1e-16_ohm_m2": 28.8, "resistivity_times_mean_free_path_along_worst_axis_1e-16_ohm_m2": 79.6}, "structure": {"cell": {"a": 11.973, "b": 4.509, "c": 10.625, "beta": 114.36}, "sites": [["Sr", "4i", 0.1076, 0, 0.4088], ["Sr", "4i", 0.2803, 0, 0.8474], ["Ge", "4i", 0.0613, 0, 0.9293], ["Ge", "4i", 0.3956, 0, 0.3818], ["Si", "4i", 0.4707, 0, 0.1985]], "relaxed_in": "r²SCAN", "starting_structure": "a calculated one from the Alexandria database"}, "ground_state": {"method": "r²SCAN", "program": "dft", "energy_above_hull_meV_per_atom": 55, "magnetic_order": "none"}, "notes_on_the_results": {"notes": ["The plasma frequency is 3.02 eV along b, 1.85 at 10° from a and 1.54 at 10° from the normal to the ab plane, with a root mean square of 2.23. On their own k-mesh, these sums have 0.29 states per eV and atom at the Fermi level.", "The resistivity times λ is 28.8 × 10⁻¹⁶ Ω m² along b, 53.7 at 10° from a and 79.6 at 10° from the normal to the ab plane, with a harmonic mean of 45.5."]}, "run_times": {"this_property": ["r²SCAN single point with band energies, 7 runs (10 atoms, 200 k-points): from 9 s (bands at 82 k-points) to 54 s (bands at 1,713 k-points) on 16 vCPUs (AMD EPYC), summing to 3.2 min.", "BoltzTraP2, band interpolation and Boltzmann transport, 4 runs (10 atoms): from 3 s (4 bands, 82 irreducible k-points) to 15 s (5 bands, 1,713 irreducible k-points) on 4 vCPUs (AMD EPYC), summing to 25 s.", "Together these used 53 vCPU-minutes."]}}